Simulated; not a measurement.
{"formula": "Rb2UTe3", "space_group": "C2/m", "property": "magnetic ordering temperature, exchange couplings and magnons", "method": {"name": "r²SCAN linear response, with a classical Monte Carlo", "program": "The DFT code and UppASD 6.0.2", "known_error": "Our tests had too few crystals with such spins to give its error."}, "notes": ["These values belong to the calculated collinear order, which may well not be the real one, and another order would have others.", "The spins are turned slightly, with all the electrons free to relax, and the energy is mapped on E = −Σ J e·e over pairs of unit vectors, so a positive J favours parallel spins.", "The response is on a k-mesh of 63 points, with 132 empty bands and a smearing of 0.05 eV.", "The Curie–Weiss temperature is much rougher than an ordering temperature, and can have the wrong sign where couplings compete.", "With the same couplings, quantum spins S would have mean-field and Curie–Weiss temperatures (S + 1)/S times as large as these classical ones.", "The remaining notes are on the crystal's structure and ground state.", "A partly filled 5f shell has several states in r²SCAN, and a calculation can end in one that is up to 0.1 eV per atom above the lowest, with another gap and another ranking of the magnetic orders.", "The ground state's moments on uranium are the spins alone, without the orbital moments that spin–orbit coupling brings. The real moments on uranium, and their order, may be quite different, or they may vanish.", "With moments on an open 5f shell, the gap in r²SCAN+rVV10 was typically one to two thirds of HSE06's in our tests, both without spin–orbit coupling, which may narrow them.", "With spin–orbit coupling a gap in r²SCAN+rVV10 is usually too narrow, so it needn't be nearer the real one than the gap without.", "r²SCAN+rVV10 can choose the wrong magnetic order, or give one to a crystal that really has none."], "caution": "Some of these results are doubtful; see the notes after them.", "values": {"neel_temperature_K": null}, "structure": {"cell": {"a": 8.133, "b": 14.067, "c": 8.877, "beta": 107.94}, "sites": [["Rb", "2a", 0, 0, 0], ["Rb", "2d", 0, 0.5, 0.5], ["Rb", "4g", 0, 0.3491, 0], ["U", "4h", 0, 0.1683, 0.5], ["Te", "4i", 0.1943, 0, 0.7043], ["Te", "8j", 0.2396, 0.1882, 0.289]], "relaxed_in": "r²SCAN+rVV10", "starting_structure": "a calculated one from the Materials Project"}, "ground_state": {"method": "r²SCAN+rVV10", "program": "dft", "energy_above_hull_meV_per_atom": 6, "magnetic_order": "antiferromagnetic", "kind_of_order_is_decided_in_this_method": false}, "notes_on_the_results": {"notes": ["Because of the f moments of U, none of the figures below is given as a value.", "In this calculation it is an insulator. Its spins are U 2.05 μB, with what they induce around them. Spin–orbit coupling is left out, and the functional describes the f moments of U badly, so what follows may be far from the truth.", "The chief couplings in meV, each with the first atom's number of such neighbours and how their spins lie: U–U −3.17 (2 at 4.67 Å, opposed), −3.12 (1 at 4.74 Å, opposed), −0.08 (2 at 8.13 Å, parallel), −0.02 (4 at 8.13 Å, parallel).", "All of one atom's couplings add up to: U +9.14 meV. In such a sum each counts as positive where it favours this order. The model fades them out between 7 and 14 Å, and each sum is of the faded ones, though the chief couplings are given whole. In the model, parallel spins lie 9.3 meV per spin above this order, with the structure held.", "This order isn't quite stable in the model, but cooling it in UppASD finds nothing that is lower by a thousandth of its energy.", "In a classical Monte Carlo (UppASD) it orders at 12 K, against 35 K in mean field. In one direction its order has next to no stiffness, since its layers or chains are hardly coupled or since couplings cancel, and a lone layer or chain of such spins never quite orders. So the Monte Carlo's figure is only an estimate: the temperature at which the order spreads across the finite sample that was simulated, or across one of its layers. Whether and where the real crystal orders would depend on its anisotropy and on quantum fluctuations, which are left out. The Curie–Weiss temperature is −37 K for these classical spins.", "Magnons, by UppASD's linear spin-wave theory without anisotropy: their band is 8.8 meV wide, and long waves travel at 4.4 km/s in the fastest direction. The long waves' speed in the slowest direction couldn't be settled.", "In our tests this response put near neighbours' couplings up to about 4 meV too far in favour of the order that it started from. With couplings as weak as these, that can decide whether the order is stable, and raise its temperature and its magnons' energies and speeds.", "The remaining notes are on the crystal's structure and ground state.", "The crystal lies 6 meV per atom above another structure of this formula, one from the Materials Project in space group C2/m, which starts out like this one and relaxes to a lower minimum.", "The lower structure of this formula is probably the crystal itself, calculated on other k-points, so the energy above the hull may be only their error."]}, "run_times": {"this_property": ["r²SCAN single point (12 atoms, 32 k-points, spin-polarised, light settings): 37 s on 4 vCPUs (Intel Xeon).", "r²SCAN single point with exchange couplings (12 atoms, 63 k-points, spin-polarised): 8.1 min on 32 vCPUs (Intel Xeon).", "UppASD, classical Heisenberg Monte Carlo temperature scan with the model's ground state and spin waves (2 spins and 46 couplings per cell, supercells of some thousands of spins): 28 s on 16 vCPUs (AMD EPYC).", "Together these used 4.5 vCPU-hours."]}}